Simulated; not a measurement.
{"formula": "TlPdAuCl6", "space_group": "Cm", "property": "effective masses", "method": {"name": "r²SCAN+rVV10 without spin–orbit coupling or phonons, as the bare bands' conductivity masses, averaged over each edge's carriers at 300 K", "program": "The DFT code and BoltzTraP2 26.3.1"}, "notes": ["A carrier's mass is the harmonic mean over directions.", "The distance to the next band is the least at one k-point, among the states within 0.1 eV of the edge.", "Spin–orbit coupling on its heavy atoms can change the masses markedly.", "Coordinates of k are in the reciprocal axes of the conventional cell."], "caution": "Some of these results are doubtful; see the notes after them.", "structure": {"cell": {"a": 7.643, "b": 6.851, "c": 9.705, "beta": 92.62}, "sites": [["Tl", "2a", 0, 0, 0], ["Pd", "2a", 0.3878, 0, 0.32], ["Au", "2a", 0.6101, 0, 0.6336], ["Cl", "4b", 0.0024, 0.2663, 0.4769], ["Cl", "4b", 0.212, 0.2617, 0.7808], ["Cl", "4b", 0.2749, 0.2384, 0.1796]], "relaxed_in": "r²SCAN+rVV10", "starting_structure": "a calculated one from the Alexandria database"}, "values": {"electron_mass_mₑ": 2.3, "electron_masses_by_direction_mₑ": {"along b": 0.97, "normal to the ab plane": 4.4, "along a": 49}, "electron_density_of_states_mass_mₑ": 5.3, "effective_density_of_conduction_states_at_300_K_per_cm3": 3e+20, "conduction_bottom_at": "near k = (0, 0.49, 0.49)", "distance_to_the_next_conduction_band_eV": 0.93, "hole_mass_mₑ": 4.9, "hole_masses_by_direction_mₑ": {"at 3° from a": 3.5, "along b": 4.5, "at 3° from the normal to the ab plane": 8.8}, "hole_density_of_states_mass_mₑ": 9.7, "effective_density_of_valence_states_at_300_K_per_cm3": 7.6e+20, "valence_top_at": "zone-boundary point k = (0.5, 0.5, −0.5)", "distance_to_the_next_valence_band_eV": 0.27}, "ground_state": {"method": "r²SCAN+rVV10", "program": "dft", "energy_above_hull_meV_per_atom": 71, "magnetic_order": "none"}, "notes_on_the_results": {"notes": ["The gap of these bands, 0.55 eV, is well under HSE06's with spin–orbit coupling, 1.40, so their edges may be other states than the real ones, or have other shapes.", "The remaining notes are on the crystal's structure and ground state.", "In our tests on compounds of Rh, Ir, Pd, Pt or Au with oxygen or a halogen, so narrow a gap in r²SCAN+rVV10 was typically 45 to 65% narrower than HSE06's, which may itself be too wide."], "on_the_method": {"known_error": "We have no test on bands as narrow as its holes', whose masses depend strongly on the functional, and whose real carriers often hop as small polarons."}}, "run_times": {"this_property": ["r²SCAN+rVV10 single point with band energies, 5 runs (9 atoms, 96 k-points): from 11 s (bands at 67 k-points) to 31 s (bands at 320 k-points) on 16 vCPUs (Intel Xeon), summing to 93 s.", "r²SCAN+rVV10 single point with band energies (9 atoms, 96 k-points, bands at 1 k-point): 22 s on 4 vCPUs (Intel Xeon).", "BoltzTraP2, band interpolation and Boltzmann transport (9 atoms, 4 bands, 587 irreducible k-points): 6 s on 4 vCPUs (Intel Xeon).", "Together these used 27 vCPU-minutes."]}}